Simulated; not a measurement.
{"formula": "Sc3CSbN", "space_group": "P-3m1", "property": "relaxed structure and formation energy", "method": {"name": "r²SCAN", "program": "dft", "known_error": "On compounds other than oxides and halides in our tests, it missed measured formation enthalpies by 0.06 eV per atom and volumes by 1.6% on average. Its competing phases and elements may have used any of our builds. Put on one zero, their energies agreed within 0.13 meV per atom in nine of ten, but about one magnetic run in fifty ended in another state."}, "notes": ["A learned potential took the relaxation's first steps, and DFT finished it. No distortion of lower symmetry was looked for, except any that an order of spins or orbitals brings, so the crystal may be unstable against one.", "The values with spin–orbit coupling rest on a further run, with no atom moved. All the others leave it out.", "The hull is built from a list of measured and predicted phases of these elements, in the same method. Most of those were relaxed by a learned potential and then loosely by DFT, which in a few left the potential's cell as it was.", "In our tests the cohesive energies of 22 transition metals missed by 0.4 eV per atom on average, and a compound carries its elements' errors in proportion.", "The states at the Fermi level are averaged over about 0.1 eV.", "A label such as Sc1 counts that element's sites, in the structure's order.", "Our list of phases has no other structure of this formula, so none was compared."], "values": {"formation_energy_eV_per_atom": -1.218, "energy_above_hull_meV_per_atom": 93, "cohesive_energy_eV_per_atom": 5.72, "band_gap_eV": 0.0, "states_at_fermi_level_per_eV_per_atom": 0.24, "unenhanced_sommerfeld_coefficient_mJ_per_K2_per_mol_of_atoms": 0.56, "density_g_per_cm3": 4.96, "volume_Å3_per_atom": 15.77, "magnetic_order": "none", "formation_energy_with_spin_orbit_eV_per_atom": -1.218, "band_gap_with_spin_orbit_eV": 0.0, "states_at_fermi_level_with_spin_orbit_per_eV_per_atom": 0.23, "dimensions_of_bonding": 3, "is_polar": false, "nearest_neighbours_Å": {"Sc–C": 2.19, "Sc–N": 2.22, "Sc–Sb": 3.03}, "neighbours": {"Sc1": "6 N at 2.33 Å and 12 Sc (6 at 3.10 and 6 at 3.33 Å) [ScN₆ octahedron]", "Sc2": "6 C at 2.41 Å and 12 Sc (6 at 3.15 and 6 at 3.33 Å) [ScC₆ octahedron]", "Sc3": "3 N at 2.22 Å, 3 Sb at 3.03 Å and 9 Sc (3 at 3.10 and 6 at 3.33 Å)", "Sc4": "3 C at 2.19 Å, 9 Sc (3 at 3.15 and 6 at 3.33 Å) and 3 Sb at 3.21 Å", "C": "6 Sc (3 at 2.19 and 3 at 2.41 Å) [CSc₆ octahedron, angles 86 to 99°]", "Sb": "6 Sc (3 at 3.03 and 3 at 3.21 Å) and 6 Sb at 3.33 Å [anticuboctahedron]", "N": "6 Sc (3 at 2.22 and 3 at 2.33 Å) [NSc₆ octahedron, angles 86 to 97°]"}, "lowest_mixture_of_other_formulas": [{"formula": "ScN", "space_group": "Fm-3m", "share_of_atoms": 0.333, "formation_energy_eV_per_atom": -2.18, "structure_is_from": "the Materials Project"}, {"formula": "Sc3C4", "space_group": "P4/mnc", "share_of_atoms": 0.233, "formation_energy_eV_per_atom": -0.554, "structure_is_from": "the Materials Project"}, {"formula": "Sc4CSb2", "space_group": "I4/mmm", "share_of_atoms": 0.233, "formation_energy_eV_per_atom": -0.993, "structure_is_from": "OQMD"}, {"formula": "ScSb", "space_group": "Fm-3m", "share_of_atoms": 0.2, "formation_energy_eV_per_atom": -1.121, "structure_is_from": "the Materials Project"}], "energy_above_that_mixture_meV_per_atom": 93}, "structure": {"cell": {"a": 3.332, "c": 19.679}, "sites": [["Sc", "1a", 0, 0, 0], ["Sc", "1b", 0, 0, 0.5], ["Sc", "2d", "1/3", "2/3", 0.1235], ["Sc", "2d", "1/3", "2/3", 0.3733], ["C", "2d", "1/3", "2/3", 0.5736], ["Sb", "2c", 0, 0, 0.2425], ["N", "2d", "1/3", "2/3", 0.9329]], "relaxed_in": "r²SCAN", "before_relaxation": {"source": "a calculated one from the Open Quantum Materials Database", "space_group": "P-3m1", "cell": {"a": 3.332, "c": 19.662}, "sites": [["Sc", "1a", 0, 0, 0], ["Sc", "1b", 0, 0, 0.5], ["Sc", "2d", "1/3", "2/3", 0.1242], ["Sc", "2d", "1/3", "2/3", 0.3727], ["C", "2d", "1/3", "2/3", 0.5735], ["Sb", "2c", 0, 0, 0.2437], ["N", "2d", "1/3", "2/3", 0.9324]]}}, "notes_on_the_results": {"notes": ["Through its 0 to 6 C and 0 to 6 N, each Sc shares edges with 3 to 12 Sc, and corners with 6 to 9 Sc (Sc–N/C–Sc 97 to 175°). That count leaves out Sb.", "The formation energy is relative to hcp Sc (ferromagnetic in r²SCAN, unlike the real metal; the moments lower that metal by about 40 meV per Sc atom), graphite, rhombohedral Sb and N₂ molecules.", "No lower state came from starting with parallel spins."]}, "run_times": {"relaxation_and_ground_state": ["The learned potential PET-MAD, first guess at the structure, which DFT may not use (12 atoms): 15 s on 4 vCPUs (AMD EPYC).", "r²SCAN single point, 5 runs (12 atoms): from 6 s (225 k-points, light settings) to 12 s (98 k-points, spin-polarised) on 4 vCPUs (AMD EPYC), summing to 49 s.", "r²SCAN relaxation, 2 runs (12 atoms): 11 s (242 k-points, 6 steps) and 12 s (450 k-points, 5 steps) on 16 vCPUs (AMD EPYC).", "r²SCAN single point with band energies (12 atoms, 288 k-points, bands at 172 k-points): 11 s on 16 vCPUs (AMD EPYC).", "r²SCAN single point with density of states (12 atoms, 144 k-points, 1,152-point k-mesh for the density of states): 11 s on 16 vCPUs (AMD EPYC).", "r²SCAN+SOC single point with density of states (12 atoms, 144 k-points, 1,152-point k-mesh for the density of states): 25 s on 16 vCPUs (AMD EPYC).", "Together these used 23 vCPU-minutes."]}}